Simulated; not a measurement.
{"formula": "Sr4Bi2O", "space_group": "I4/mmm", "property": "point defect", "of": {"defect": "O vacancy"}, "method": {"name": "HSE06 supercell at one k-point, with the atoms held where r²SCAN+rVV10 left them after a search in PBEsol, and corrected for its size", "program": "VASP 6.6.1, with our DFT code for the band gap and the permittivities, and pydefect 0.10.1 for the correction", "known_error": "Seven anion vacancies' levels were 0.5 eV from measured ones on average."}, "notes": ["Charges from +2 to 0 were calculated, in a supercell of 56 atoms whose images lie 10.0 Å apart. There, at one mean-value k-point, away from Γ, VASP relaxed five defect structures with PBEsol, and then, with r²SCAN+rVV10, the best at each charge that the defect held. A relaxation stops, often at its first step in the second functional, once it is predicted to gain under 4 meV more in the first or 8 meV in the second, and that gain is counted. One that runs out of steps may have up to 50 meV left. The size correction (after Kumagai and Oba) uses a static permittivity taken as 18 to over 200 by axis. In our DFT code's perturbation theory with r²SCAN a polar vibration is imaginary, at 34i cm⁻¹, so the crystal has no static permittivity of its own, and that vibration is taken as real and very soft.", "The remaining notes are on the crystal's structure and ground state.", "Without spin–orbit coupling, the gap in r²SCAN+rVV10 of a compound of Pb, Bi or Po can be far wider than the real one, as it is in PbTe and Bi₂Te₃.", "With spin–orbit coupling a gap in r²SCAN+rVV10 is usually too narrow, so it needn't be nearer the real one than the gap without."], "caution": "Some of these results are doubtful; see the notes after them.", "values": {"host_band_gap_eV": 1.42, "stable_charges": [1, 0], "further_charges_may_be_stable": true, "transition_levels": [{"charges": "+1/0", "above_valence_band_eV": 1.1, "below_conduction_band_eV": 0.32}]}, "structure": {"cell": {"a": 5, "c": 17.445}, "sites": [["Sr", "4c", 0, 0.5, 0], ["Sr", "4e", 0, 0, 0.1668], ["Bi", "4e", 0, 0, 0.361], ["O", "2a", 0, 0, 0]], "relaxed_in": "r²SCAN+rVV10", "starting_structure": "a calculated one from the Open Quantum Materials Database"}, "ground_state": {"method": "r²SCAN+rVV10", "program": "our DFT code", "energy_above_hull_meV_per_atom": 0, "magnetic_order": "none"}, "notes_on_the_results": {"notes": ["By its imaginary polar vibration the perfect crystal would distort at 0 K, and these numbers are for the undistorted form.", "VASP then ran HSE06 on three of the defect's structures and on the perfect cell, with the atoms held. Those are the states that were stable in r²SCAN or might become so, and the hybrid hasn't tested any other charge. The valence-band top is the perfect cell's highest level, moved by r²SCAN's step from its k-point to the true top, and the gap of 1.4 eV is HSE06's by our DFT code. These values leave out spin–orbit coupling, which narrows the ground state's gap by 0.51 eV.", "As the Fermi level rises through the gap, the defect's charge goes from +1 to 0. (+1/0) lies 1.10 eV above the valence-band top and 0.32 eV below the conduction-band bottom. No negative state was found to be stable in the gap.", "Counting from the valence-band top, the study from r²SCAN+rVV10's energies, in the same gap, has (+1/0) at 1.12 eV.", "At a charge of +1, with one unpaired electron and 73% of the atoms' spin on six Sr, its 6 nearest Sr (at first 2.50 to 2.91 Å away) move about 0.15 Å outwards. At a charge of 0, its 6 nearest Sr (at first 2.50 to 2.91 Å away) move about 0.1 Å outwards.", "No run was made at a negative charge, since the search stops where PBEsol shows no level of the defect's own for more electrons, so such a state isn't ruled out."]}, "run_times": {"this_property": ["Our DFT code, r²SCAN single point, 2 runs (7 atoms): 9 s (75 k-points) and 10 s (243 k-points) on 4 vCPUs (AMD EPYC).", "Our DFT code, r²SCAN single point with band energies, 4 runs (7 atoms, 75 k-points): from 5 s (bands at 6 k-points) to 10 s (bands at 50 k-points) on 4 vCPUs (AMD EPYC), summing to 28 s.", "Our DFT code, HSE06 single point (7 atoms, 64 k-points): 39 s on 16 vCPUs (Intel Xeon).", "Our DFT code, r²SCAN single point with band energies (7 atoms, 147 k-points, bands at 4 k-points): 8 s on 4 vCPUs (Intel Xeon).", "Our DFT code, r²SCAN DFPT Γ-point phonons, permittivity and Born charges with their ground state (7 atoms, 100 k-points, further k-points of its own for the field's response): 56 s on 16 vCPUs (Intel Xeon).", "Our DFT code, r²SCAN DFPT Γ-point phonons with their ground state (7 atoms, 392 k-points): 22 s on 16 vCPUs (AMD EPYC).", "pydefect, finite-size charge corrections, 7 runs: 2 s each on 4 vCPUs, summing to 14 s.", "Its runs, timed or not, include those on the perfect crystal, and the semilocal search for the defect's structures."]}}